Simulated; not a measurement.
{"formula": "TaFeP", "space_group": "Pnma", "property": "orbital make-up of the electronic states", "method": {"name": "r²SCAN, with Löwdin's projections of the states", "program": "our DFT code", "known_error": "In our tests on 61 crystals, our DFT code and VASP agreed within 0.05 eV on a centre and 1 point on a share nine times in ten, but another choice of orbitals often changes a share by 10 to 60% of itself, and typically moves a centre by 0.1 eV, or by 0.3 for an early metal's d and 0.7 for a metal's p."}, "notes": ["Our DFT code projects the states on free atoms' orbitals, made orthogonal by Löwdin's method, and our own script averages over energy, so counts and shares are approximate.", "A shell's centre is the mean energy of the middle 80% of its filled states, over all its element's atoms, and its marks are the means around their 10% and 90% points. Its count includes its share of the bonds, so a formally empty shell has one too.", "Energies are from the Fermi level, and states are counted down to −12 eV, or −17 for Ta 5d and P 3p. A shell may have gaps between its marks, so its centre is a mean and needn't be a level. Weight in a distant band can pull a mark far out, and the centre too.", "Densities of states are of both spins, and are converged to about 5%, except beside narrow peaks and in dips. Those at the Fermi level are averaged over about 0.1 eV, so beside a steep edge they take in its tail.", "The rest of the states lies in shells that aren't named, such as most elements' outer s, or in no orbital, as between the atoms. Most metals' empty p shells aren't projected on, so their neighbours' counts and shares take in part of that weight.", "These states are calculated without spin–orbit coupling, which would split Ta 5d."], "structure": {"cell": {"a": 6.08, "b": 3.568, "c": 6.877}, "sites": [["Ta", "4c", 0.0207, 0.25, 0.177], ["Fe", "4c", 0.141, 0.25, 0.5635], ["P", "4c", 0.278, 0.25, 0.8817]], "relaxed_in": "r²SCAN", "starting_structure": "a calculated one from the Materials Project"}, "values": {"filled_shells": {"Ta 5d": {"electrons_per_atom": 4.2, "centre_eV": -3.65, "lower_mark_eV": -8.6, "upper_mark_eV": -0.9}, "Fe 3d": {"electrons_per_atom": 7.1, "centre_eV": -2.14, "lower_mark_eV": -5.0, "upper_mark_eV": -0.7}, "P 3p": {"electrons_per_atom": 3.6, "centre_eV": -5.99, "lower_mark_eV": -7.9, "upper_mark_eV": -3.7}}, "states_at_the_fermi_level_per_eV_per_atom": 0.23, "mean_states_per_eV_per_atom_in_ranges_from_the_fermi_level": {"−1.5 to 0 eV": 0.88, "−0.3 to 0 eV": 0.27, "0 to 0.3 eV": 0.26, "0 to 1.5 eV": 0.6}, "shares_at_the_fermi_level_percent": {"Fe 3d": 57, "Ta 5d": 35, "P 3p": 3, "the rest": 5}, "states_at_the_fermi_level_per_eV_per_atom_of_its_element": {"Ta 5d": 0.24, "Fe 3d": 0.4, "P 3p": 0.022}}, "ground_state": {"method": "r²SCAN", "program": "our DFT code", "energy_above_hull_meV_per_atom": 0, "magnetic_order": "none"}, "notes_on_the_results": {"notes": ["Within 1.5 eV of the Fermi level the density of states, per eV and atom and averaged over about 0.1 eV, is highest (1.54) at −1.30 eV. It stays above half of that from −1.48 to −0.53 eV. Within 1.5 eV of the Fermi level it is lowest (0.23) at −0.05 eV."]}, "run_times": {"this_property": ["Our DFT code, r²SCAN single point with density of states (12 atoms, 300 k-points, 1,980-point k-mesh for the density of states): 36 s on 16 vCPUs (AMD EPYC)."]}}